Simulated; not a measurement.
{"formula": "Ti5Ge4", "space_group": "Pnma", "property": "phonon-limited electrical resistivity", "method": {"name": "Harmonic phonons and their coupling to the electrons by linear response in PBEsol, without spin–orbit coupling, and then the Boltzmann equation, whose result our own script scales to the converged plasma energy", "program": "dft", "known_error": "In our tests on 16 compounds, which were without spin–orbit coupling, it gave 0.45 to 1.6 times the measured resistivities, and typically 0.75 times."}, "notes": ["The mesh of phonons stands for a supercell 13 Å wide. The electrons' smearing of 0.4 eV, with which the phonons were calculated, can hide a weak charge-density wave. For the sums over the Fermi surface, the phonons and their coupling were interpolated onto a much denser mesh.", "The resistivity that is given without an axis is the inverse of the conductivity's mean over directions, the mean free path is a mean too, and the plasma energy a root mean square.", "In our tests on 19 superconductors, which were without spin–orbit coupling, λ in PBEsol missed the value inferred from experiment by a factor of 1.4 on average.", "It's in PBEsol since the DFT code's linear response in r²SCAN, as we've set it up, could have outlasted the time that we give a run."], "structure": {"cell": {"a": 6.651, "b": 12.793, "c": 6.757}, "sites": [["Ti", "4c", 0.1746, 0.25, 0.0033], ["Ti", "8d", 0.0142, 0.094, 0.6783], ["Ti", "8d", 0.1484, 0.6256, 0.8338], ["Ge", "4c", 0.0476, 0.25, 0.3887], ["Ge", "4c", 0.3182, 0.25, 0.6511], ["Ge", "8d", 0.1936, 0.0396, 0.037]], "relaxed_in": "r²SCAN", "starting_structure": "a calculated one from the Materials Project"}, "values": {"resistivity_300K_microohm_cm": 110, "resistivity_by_axis_300K_microohm_cm": {"a": 120, "b": 120, "c": 86}, "resistivity_rise_300K_percent_per_K": 0.38, "resistivity_77K_microohm_cm": 12, "resistivity_of_8nm_wire_along_best_of_three_axes_300K_microohm_cm": 120, "current_weighted_mean_free_path_300K_nm": 3.8, "drude_lifetime_300K_fs": 18, "electronic_thermal_conductivity_by_wiedemann_franz_300K_W_per_m_K": 6.9, "plasma_energy_eV": 1.6, "plasma_energy_by_axis_eV": {"a": 1.6, "b": 1.5, "c": 1.8}, "root_mean_square_fermi_speed_1e6_m_per_s": 0.17, "states_of_both_spins_at_fermi_level_per_eV_per_atom": 0.55, "electron_phonon_coupling_lambda": 0.25, "transport_electron_phonon_coupling": 0.25, "phonon_energy_below_which_half_of_the_transport_coupling_lies_meV": 23, "phonon_energy_below_which_half_of_the_resistivity_at_77K_lies_meV": 17}, "ground_state": {"method": "r²SCAN", "program": "dft", "energy_above_hull_meV_per_atom": 0, "magnetic_order": "none"}, "notes_on_the_results": {"notes": ["The values aren't for the structure given, but for the one to which it relaxes again in PBEsol, where its volume is 2.2% smaller.", "In μΩ cm, the resistivity is 1207 times the transport coupling, λ_tr, over the square of the plasma energy in eV, times 0.92 for how fully 300 K excites the phonons, and times 0.99 for the rest: the current favours the states that scatter least, and the bands change within kT of the Fermi level. The rise with temperature and the value at 77 K are by Ziman's formula, which at 77 K lay 10 to 80% above the full Boltzmann equation in our tests.", "The wire is a square one along c, the best of three directions at right angles, whose walls scatter every electron diffusely. Wires in other directions may differ: in our two tests on cubic metals, they gave up to 7% more in NiAl, and about twice as much in ReO₃.", "The mean free path isn't scaled to the converged plasma energy, and its convergence with the mesh for the Fermi surface wasn't checked. With an eighth of the points on the mesh for the Fermi surface, the resistivity comes out within 1%, and the wire's differs by under 1%. The density of states on the mesh for the Fermi surface is 5% below the converged one, so λ is probably about as much too low. The figure that is given for the states at the Fermi level is the converged one, and not the mesh's. The phonons' own mesh wasn't refined. At q = (0, 0, 0.5), q = (0, 0.5, 0), q = (0, 0.5, 0.5), q = (0.5, 0, 0.5), q = (0.5, 0.5, 0) and q = (0.5, 0.5, 0.5) in the reciprocal axes of the cell that is given, where a distortion would double the primitive cell, the phonons are merely interpolated, so an instability there could be missed."]}, "run_times": {"this_property": ["PBEsol single point (36 atoms, 18 k-points): 20 s on 4 vCPUs (Intel Xeon).", "PBEsol single point (36 atoms, 180 k-points): 30 s on 16 vCPUs (AMD EPYC).", "PBEsol relaxation (36 atoms, 64 k-points, 6 steps): 28 s on 16 vCPUs (AMD EPYC).", "PBEsol DFPT electron–phonon coupling with its ground state, Boltzmann resistivity and Eliashberg equations (36 atoms, 108 k-points, 4-point q-mesh, 2,048-point fine k- and q-mesh): 83 min on 60 vCPUs (AMD EPYC).", "Together these used 83 vCPU-hours."]}}